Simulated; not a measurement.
{"material": "amorphous Hf₇₇Ti₂₃ oxide", "nominal_atomic_percent": {"Hf": 25.67, "O": 66.67, "Ti": 7.67}, "how_its_cells_were_made": "The learned potential PET-MAD-S 1.6 cooled 6 melts of about 102 atoms (starting temperature 4100 to 4400 K) at 91 to 97 K/ps, with its pressure corrected to DFT's, to 45% of their starting temperature, and then to 300 K in a few ps. VASP, in r²SCAN+rVV10 without spin, then relaxed each glass's atoms and volume at 0 K. Springs kept the hot anions from pairing. So fast a quench leaves more disorder than a real glass has, and the composition may really crystallise or unmix.", "cell": "Number 6 of 6. One cell's values scatter about the glass's.", "atoms_in_the_cell": {"Hf": 26, "O": 68, "Ti": 8}, "structure": {"method": "A learned potential's quench, last relaxed in r²SCAN+rVV10 by our DFT code.", "cubic_cell_side_angstrom": 10.681, "positions_angstrom": {"Hf": [[1.31, 4.5, 10.0], [9.99, 9.59, 1.66], [6.58, 0.11, 5.45], [6.29, 4.77, 9.31], [4.03, 2.87, 0.15], [9.25, 4.53, 8.27], [3.45, 4.01, 7.32], [2.34, 0.38, 6.84], [6.63, 5.83, 5.69], [8.84, 8.5, 4.48], [0.8, 7.0, 1.8], [6.12, 5.7, 1.93], [3.43, 6.95, 9.86], [0.43, 3.05, 6.29], [9.05, 3.97, 0.8], [1.14, 7.25, 6.75], [3.81, 10.12, 0.01], [3.46, 1.2, 3.15], [1.18, 1.4, 10.55], [9.23, 4.76, 3.94], [7.08, 0.48, 0.23], [5.66, 8.99, 2.59], [1.01, 9.09, 9.34], [3.64, 6.1, 4.74], [9.32, 0.43, 7.94], [1.76, 4.19, 3.01]], "O": [[0.51, 4.35, 4.6], [6.39, 0.25, 2.24], [7.97, 3.71, 9.71], [10.11, 8.05, 5.89], [9.71, 7.87, 2.77], [4.36, 8.75, 8.99], [5.57, 5.82, 3.86], [2.54, 8.63, 0.12], [7.49, 0.71, 8.95], [10.48, 0.25, 9.69], [2.25, 7.75, 5.15], [0.05, 8.28, 0.3], [2.64, 10.57, 4.81], [7.37, 4.0, 4.78], [5.77, 10.0, 7.11], [9.84, 2.01, 5.06], [10.48, 5.23, 2.18], [5.75, 9.44, 0.44], [3.2, 5.04, 9.11], [1.66, 9.21, 7.25], [1.67, 7.22, 8.69], [7.59, 1.53, 4.29], [5.34, 4.38, 0.48], [4.97, 7.2, 6.26], [10.02, 5.22, 10.11], [1.58, 2.04, 3.46], [9.33, 4.32, 6.09], [4.93, 4.69, 6.26], [6.88, 7.59, 1.87], [3.82, 10.04, 2.32], [7.54, 2.2, 1.22], [5.14, 1.1, 10.14], [5.39, 6.58, 9.0], [7.27, 8.22, 8.86], [5.08, 0.99, 4.32], [7.81, 4.71, 2.29], [0.62, 4.1, 8.04], [2.42, 2.69, 9.47], [1.9, 6.13, 0.37], [9.61, 10.36, 3.57], [2.96, 1.14, 0.95], [0.31, 0.67, 1.62], [4.78, 7.01, 0.76], [2.4, 2.59, 6.33], [1.35, 8.84, 2.63], [8.44, 10.34, 6.27], [5.1, 3.2, 8.71], [9.67, 2.9, 2.63], [8.36, 9.79, 0.65], [3.36, 4.19, 4.06], [9.14, 2.49, 7.55], [9.89, 6.44, 7.74], [4.79, 2.47, 2.18], [6.65, 1.9, 6.68], [4.08, 1.09, 7.53], [9.85, 9.1, 8.29], [2.2, 6.21, 3.09], [6.89, 9.23, 4.18], [8.32, 6.44, 4.45], [0.5, 1.05, 7.12], [7.28, 6.05, 0.0], [2.32, 0.02, 9.31], [7.39, 7.72, 6.36], [2.42, 5.58, 6.44], [2.4, 3.72, 1.09], [4.26, 7.98, 3.67], [7.36, 5.21, 7.6], [10.67, 2.95, 0.04]], "Ti": [[2.67, 8.94, 3.82], [8.16, 2.68, 5.8], [6.51, 1.92, 2.83], [10.43, 1.43, 3.33], [5.67, 1.37, 8.19], [6.44, 7.66, 10.47], [8.78, 7.83, 7.58], [5.64, 8.23, 7.64]]}}, "density": {"method": "The volume that VASP's r²SCAN+rVV10 gave after the learned potential's quench.", "known_error": "It was 4% from the measured density (root mean square) in 45 oxide glasses and dense films.", "g_per_cm3": 8.33}, "thermal_conductivity": {"method": "Calculated by the harmonic theory of Allen and Feldman, in r²SCAN+rVV10 without spin, by our plane-wave PAW DFT code. That relaxed the cell's atoms again at its volume, to 0.003 eV/Å, and found its force constants by perturbation theory, at 500 eV and Γ. They were interpolated to 4×4×4 wavevectors, with the long-ranged forces of the Born charges. A mode's diffusivity sums its couplings to the others by the heat flux, and we gave that sum's delta function a Gaussian's standard deviation of 1.1 meV, which is four spacings of the lower half of the modes. The modes have Bose–Einstein statistics, and the structure is frozen at every temperature. Anharmonicity, the long free paths of sound waves, any electrons' heat and a film's interfaces are left out.", "known_error": "It usually reads low, and it failed its check on films. For about 55 bulk oxide glasses at room temperature, it gave a median 0.8 of the measured value, and 0.65 to 1.1 for eight in ten. About a quarter of those were measured as diffusivities, which we multiplied by our own heat capacities. For 19 oxide and nitride films the median was 0.8 too, but that range was 0.5 to 1.6, and it predicted the changes between one laboratory's films no better than assuming none. In–Zn and In–Ga–Zn oxides read 0.45 to 0.75, and no oxide of Hf or Zr could be checked. Other temperatures are nearly unchecked, and the cold values can be much lower still, as Si₃N₄'s was at 100 K.", "at_300_k_w_per_m_k": 0.878, "along_x_y_and_z_at_300_k_w_per_m_k": [0.92, 0.873, 0.839], "by_temperature_w_per_m_k": {"100 K": 0.405, "150 K": 0.576, "200 K": 0.709, "250 K": 0.807, "300 K": 0.878, "400 K": 0.966, "500 K": 1.02, "600 K": 1.05}}, "dielectric_response": {"method": "Perturbation theory in r²SCAN+rVV10 by our DFT code, on a shifted 2×2×2 mesh, with the ions' part from the harmonic modes at Γ. One soft mode can dominate that part in a cell.", "known_error": "These weren't themselves checked against measurements. In 356 oxide cells both constants were a median 2% above those of a method in VASP, whose static constant erred by about 25% against measured oxides. That one was 1.6 to 1.8 times too high for five of nine films with much La or Zr, and only 0.4 to 0.6 of the four highest measured constants, those of Nb₂O₅, SrTa₂O₆, LaLuO₃ and a bismuth borate.", "electronic_dielectric_constant": 4.69, "static_dielectric_constant": 22.1, "mean_born_charges_e": {"Hf": 5.14, "O": -2.53, "Ti": 4.76}}, "run_times": ["r²SCAN+rVV10 relaxation, perturbation theory with a field and Allen–Feldman sums in our DFT code (102 atoms): 881 s on 16 vCPUs (AMD EPYC)."]}